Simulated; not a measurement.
{"step": "CH3CHCHC* → CH2CHCHC* + H*", "face": "Al₃Ti(110)", "about": "Part of a network of reactions for the thermal atomic layer deposition of Al3Ti on itself. The slab was cut from the crystal at rev-vdW-DF2's lattice (a = 3.833, c = 8.610 Å), and is 8.1 Å thick, with its lowest 57% of atoms held and Al outermost. In rev-vdW-DF2 it had the lowest surface energy of 23 endings of 9 low-index faces that aren't polar, each in its smallest cell, at chemical potentials midway between those of the film's equilibria with its two neighbouring solids. In rev-vdW-DF2's tests of this slab with Cl, CO and an adatom, a finer k-mesh than the energies' moved an energy of adsorption by up to 0.03 eV (1.9%), a wider cell (where the site was the same) by 0.007 eV (0.5%), and more held layers by 0.07 eV (4.5%), where the percentages are of those energies' mean size.", "method": "Plane-wave PAW DFT in our DFT code. rev-vdW-DF2 made the structures and vibrations, from starts that learned potentials proposed, and r²SCAN+rVV10, optB88-vdW and RPBE are single points on those structures. optB88-vdW is close kin to rev-vdW-DF2, so their agreement shows little, and RPBE has no dispersion, so it binds large fragments too weakly. A star marks what is adsorbed. Each fragment is alone in its cell on a clean face, where a film that grows is crowded and rough. Energies are electronic, with no zero-point energy unless they say so. The slab is Al66Ti18, with its lowest 48 atoms held, in a cell of 1.40 nm² by 25 Å, with a dipole correction. Its k-mesh is 2×2 shifted for structures and 3×3 shifted for energies, which are extrapolated from a Gaussian smearing of 0.2 eV. Each energy had a search for lower electronic states. rev-vdW-DF2's also tested for a magnet, and the other methods have spin only where it found one. Wavenumbers are with the slab held still, so by the reduced mass the stretch of a bond to one of its atoms is too low, by up to about half where that atom is much the lighter. Reactants and products are each at their lowest found, and apart, from runs that aren't among those timed here. Atoms count as bonded within 1.22 times the sum of their covalent radii plus 0.1 Å, and hollows of different stacking aren't told apart.", "search": "The learned potential PET-MAD began 18 scans and 40 guesses with the bonds half made, and refined the lowest, which it also tried at 24 other places. Another learned potential climbed from 32 copies of the lowest tops. DFT tried 3 of the lowest paths, and a lower one may exist. Moves between sites and conformers are taken to be faster than the step. One calculator jumped between all these structures, which is the likely cause of any warning on its trajectory's energy.", "known_errors": ["Against 15 barriers of small molecules on Ru, Rh, Ir and NiAl, derived from measurements (three are those of functionals that match molecular beams, one of them RPBE), the mean absolute error was 0.41 eV (46% of the mean size) in rev-vdW-DF2, 0.50 (55%) in r²SCAN+rVV10, 0.35 (39%) in optB88-vdW and 0.16 (18%) in RPBE. On average rev-vdW-DF2 put the 7 from the gas 0.56 eV (77%) too low, the 5 splittings on the surface 0.29 eV (31%) too low and the 3 recombinations 0.28 eV (22%) too high. In rev-vdW-DF2, 29 differences between them of over 0.2 eV (0.87 on average) were 58% off, and 86% had the right sign. So rev-vdW-DF2 missed our pass mark (0.2 eV and 25%, with differences under 50% off and 85% right in sign). RPBE met it. Trends between faces are barely tested. No measured case had a halogen, a precursor or a large ligand, or was on Mo or a silicide.", "A random 162 steps were searched again on PET-MAD alone, about three times as hard and from another seed. In rev-vdW-DF2 its top was over 0.1 eV lower (about 14% of a typical barrier) in 24, and that much higher in 11. Only 10 of the lower ones were converged saddles that lead to the products, and those were at most 0.5 eV lower.", "As a test of the program alone, VASP made r²SCAN+rVV10 single points on the same structures for 1099 steps of smaller fragments without spin. Its barriers differed from our DFT code's by a mean 0.004 eV (0.6% of their mean size), and by at most 0.03."], "outcome": "The top is a saddle that was converged on DFT's forces, with a negative curvature along its mode. DFT relaxations from its two sides gave the structures before and after it. Those could stop at 0.05 eV/Å, so either may be a shelf and no true minimum.", "top_above_the_reactants_eV": {"rev-vdW-DF2": 1.16, "r²SCAN+rVV10": 1.2, "optB88-vdW": 1.2, "RPBE": 1.28, "range": "0.12 eV, 10% of their mean size (0.04 eV without RPBE)"}, "reaction_energy_eV": {"rev-vdW-DF2": 0.3, "r²SCAN+rVV10": 0.31, "optB88-vdW": 0.31, "RPBE": 0.5, "range": "0.20 eV, 56% of their mean size (0.01 eV without RPBE)", "signs": "agree"}, "rates": {"about": "By transition-state theory, at kT/h over the highest in free energy of the top and the two sides, with no tunnelling, diffusion or count of equivalent paths. Where two fragments meet, a constant is per site, and is to be multiplied by both coverages. The adsorbate's atoms vibrate harmonically on a rigid slab, with imaginary modes and those under 50 cm⁻¹ raised to that, which understates the entropy of what is loosely bound.", "°C": [200, 300, 400], "forward": {"rev-vdW-DF2_zero_point_change_to_the_top_eV": -0.14, "rev-vdW-DF2_prefactor_over_the_top_at_300_°C_per_s": "2.4e+12", "log10_rate_constant_per_s": {"rev-vdW-DF2": [1.5, 3.4, 4.8], "r²SCAN+rVV10": [1.1, 3.1, 4.5], "optB88-vdW": [1.1, 3.1, 4.5], "RPBE": [0.2, 2.4, 3.9], "range": [1.3, 1.0, 0.9], "range_without_RPBE": [0.4, 0.3, 0.3]}}, "backward": {"rev-vdW-DF2_zero_point_change_to_the_top_eV": -0.03, "rev-vdW-DF2_prefactor_over_the_top_at_300_°C_per_s": "1.1e+13", "log10_rate_constant_per_s": {"rev-vdW-DF2": [4.1, 5.7, 6.8], "r²SCAN+rVV10": [3.8, 5.4, 6.6], "optB88-vdW": [3.8, 5.5, 6.6], "RPBE": [5.0, 6.4, 7.5], "range": [1.2, 1.0, 0.9], "range_without_RPBE": [0.3, 0.3, 0.2]}}}, "in_rev-vdW-DF2": {"apart": {"CH3CHCHC*": "C to 2 Al and 1 Ti; C to 1 Ti; C to 1 Al", "CH2CHCHC*": "C to 2 Al and 1 Ti; C to 1 Ti; C to 1 Al (×2)", "H*": "H to 2 Al and 1 Ti"}, "along_the_path": {"before": {"eV_against_the_top_on_the_structures_mesh": -1.14, "parting_C6–H8_Å": 1.1, "bonded": "C to 2 Al and 1 Ti; C to 1 Ti; C to 1 Al"}, "top": {"eV_against_the_top_on_the_structures_mesh": 0.0, "parting_C6–H8_Å": 1.6, "bonded": "C to 2 Al and 1 Ti; C to 1 Ti; C to 1 Al (×2); H to 1 Al"}, "after": {"eV_against_the_top_on_the_structures_mesh": -0.57, "parting_C6–H8_Å": 2.45, "bonded": "C to 2 Al and 1 Ti; C to 1 Ti; C to 1 Al (×2); H to 2 Al"}}, "at_the_top": {"bonds_to_the_slab_Å": {"C1–Al(s)": [1.95, 1.95], "C1–Ti(s)": [2.22], "C2–Ti(s)": [2.57], "C4–Al(s)": [2.33], "C6–Al(s)": [2.4], "H8–Al(s)": [1.82]}, "own_bonds_Å": {"C1–C2": 1.41, "C2–H3": 1.1, "C2–C4": 1.43, "C4–H5": 1.09, "C4–C6": 1.43, "C6–H7": 1.09, "C6–H9": 1.09}, "bader_charge_e": -2.65, "bader_charges_e": {"C1": -1.67, "C2": -0.12, "H3": -0.0, "C4": -0.25, "H5": 0.04, "C6": -0.18, "H7": 0.04, "H8": -0.56, "H9": 0.04}, "work_function_eV": {"clean": 4.3, "with_it": 4.07}, "d_band_centre_of_the_bonded_atoms_when_clean_eV": 1.23, "largest_move_of_a_slab_atom_Å": 0.27, "wavenumbers_cm-1": "1104i 123 176 236 269 289 397 450 505 563 649 730 820 891 910 1047 1138 1165 1239 1281 1347 1422 1443 2921 3004 3049 3090", "structure_Å": "C1 0.00 0.00 0.75; C2 0.04 -1.21 1.47; H3 1.01 -1.56 1.86; C4 -1.08 -1.99 1.90; H5 -2.09 -1.58 1.81; C6 -0.87 -3.29 2.47; H7 0.04 -3.47 3.05; H8 -0.07 -4.03 1.29; H9 -1.73 -3.86 2.83; Ti(s) -0.01 -1.22 -1.10; Al(s) 1.47 1.10 0.12; Al(s) -1.50 1.06 0.10; Al(s) -1.35 -3.48 0.12"}}, "run_times": ["a search for a fragment's poses with the learned potential PET-MAD (93 atoms): 505 s on 16 vCPUs (AMD EPYC).", "a search for a step's saddles with the learned potential PET-MAD (93 atoms): 604 s on 16 vCPUs (AMD EPYC).", "rev-vdW-DF2 search for a saddle and its ends in our DFT code, with the learned potential PET-MAD choosing the steps (93 atoms): 920 s on 16 vCPUs (AMD EPYC).", "rev-vdW-DF2 relaxation of a slab in our DFT code (84 atoms): 22 s on 16 vCPUs (AMD EPYC).", "rev-vdW-DF2 single point on a slab in our DFT code, with a search for lower electronic states, 3 runs (84 to 93 atoms): 16 to 343 s each on 16 vCPUs (AMD EPYC).", "r²SCAN+rVV10 single point on a slab in our DFT code, with a search for lower electronic states, 2 runs (84 to 93 atoms): 87 to 190 s each on 16 vCPUs (AMD EPYC, Intel Xeon).", "optB88-vdW single point on a slab in our DFT code, with a search for lower electronic states, 2 runs (84 to 93 atoms): 23 to 138 s each on 16 vCPUs (AMD EPYC, Intel Xeon).", "RPBE single point on a slab in our DFT code, with a search for lower electronic states, 2 runs (84 to 93 atoms): 21 to 62 s each on 16 vCPUs (AMD EPYC, Intel Xeon).", "searches for saddles and their ends with a learned potential, and not DFT (93 atoms): 17 s on one shared H100.", "rev-vdW-DF2 force constants of an adsorbate by finite differences in our DFT code, 2 runs (93 atoms): 385 to 429 s each on 16 vCPUs (AMD EPYC)."]}